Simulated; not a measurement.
{"fragment": "SiHI2", "formula": "SiHI2", "covered_by": "Si*, 10 in the cell, or 10.3 a nm²", "face": "CsCl-type RuSi(110)", "about": "Part of a network of reactions for the thermal atomic layer deposition of RuSi on itself. The slab was cut from the crystal at rev-vdW-DF2's lattice (a = 2.931 Å), and is 6.3 Å thick, with its lowest 50% of atoms held and Ru and Si outermost. In rev-vdW-DF2 it had the lowest surface energy of 8 endings of 5 low-index faces that aren't polar, each in its smallest cell, at chemical potentials midway between those of the film's equilibria with its two neighbouring solids. In rev-vdW-DF2's tests of this slab with Cl, CO and an adatom, a finer k-mesh than the energies' moved an energy of adsorption by up to 0.03 eV (1.5%), a wider cell (where the site was the same) by 0.02 eV (1.1%), and more held layers by 0.04 eV (2.2%), where the percentages are of those energies' mean size. The film is taken to be this form of the crystal, though it may grow in another, or be amorphous.", "method": "Plane-wave PAW DFT in our DFT code. rev-vdW-DF2 made the structures and vibrations, from starts that learned potentials proposed, and r²SCAN+rVV10, optB88-vdW and RPBE are single points on those structures. optB88-vdW is close kin to rev-vdW-DF2, so their agreement shows little. RPBE has no dispersion, so it binds large fragments too weakly, to the slab and to each other. A star marks what is adsorbed. Energies are electronic, with no zero-point energy unless they say so. PET-MAD ran with D3 dispersion. The slab is Ru32Si32, with its lowest 32 atoms held, in a cell of 0.97 nm² by 25 Å, with a dipole correction. Its k-mesh is 2×2 shifted for structures and 3×3 for energies, which are extrapolated from a Gaussian smearing of 0.2 eV. Each energy had a search for lower electronic states. rev-vdW-DF2's also tested for a magnet, and the other methods have spin only where it found one. In a bond or a structure the slab's atoms are marked (s) and the layer's (l), and z is from the slab's highest atom under the layer alone. Atoms count as bonded within 1.22 times the sum of their covalent radii plus 0.1 Å, and hollows of different stacking aren't told apart. Wavenumbers are with the slab held still, so by the reduced mass the stretch of a bond to one of its atoms is too low, by up to about half where that atom is much the lighter. The layer is held still too, so the stretch of a heavy atom's bond to one of its light atoms can be several times too low. The layer serves as the surface. Its atoms stay near their places in the lowest arrangement found in which all touch the slab, and none of the slab's moves by over about 1.8 Å. Each energy is taken against that layer alone. Whatever the equation names is added to the whole layer. Whether such a layer would form, or last at a process's temperature, isn't tested here.", "the_layer_alone_in_rev-vdW-DF2": {"copies_by_their_bonds": {"Si to 2 Ru and 1 Si": 8, "Si to 1 Ru": 2}, "contacts_of_bonding_length_between_copies": {"Si–Si": 13}}, "known_errors": ["Against 9 binding energies of H, O and small molecules on Ru, Rh and Ir, derived from measurements, the mean absolute error was 0.33 eV (29% of the mean size) in rev-vdW-DF2, 0.49 (43%) in r²SCAN+rVV10, 0.33 (29%) in optB88-vdW and 0.29 (25%) in RPBE. In rev-vdW-DF2, all of them were too strong. RPBE's error is mostly that of NH₃ and two alkanes, which it binds too weakly or not at all. In rev-vdW-DF2, 7 differences between them of over 0.2 eV (0.61 on average) were 25% off, and 100% had the right sign. So rev-vdW-DF2 missed our pass mark (0.2 eV and 25%, with differences under 50% off and 85% right in sign). Trends between faces are barely tested. No measured case had a halogen, a precursor or a large ligand, or was on Mo or a compound.", "That check is of clean faces. Among spectators only two values were checked, water's binding among O on Ru and CO's barrier to burning among O on Rh (with 0.44 of a layer, against the measured 0.5), and the mean absolute error was 0.18 eV (20% of the mean size) in rev-vdW-DF2, 0.33 (37%) in r²SCAN+rVV10, 0.18 (21%) in optB88-vdW and 0.27 (30%) in RPBE. These are too few for a pass.", "A lower arrangement may exist. A fragment that is no step's reactant has seldom had such a start.", "Of 161 random states and tops on covered faces, a search twice as long from another seed found one lower by over 0.1 eV for 29 (18%), by 1.12 eV at most, and only a higher one for 25. It found one for 1 of the 2 that had none.", "In 14 random cases with no spin in the narrower cells, VASP's r²SCAN+rVV10 gave the saddles' heights over their two ends within 0.008 eV of this program's on average (1.0% of their mean size), and 0.04 eV at worst."], "search": "The learned potential PET-MAD relaxed 112 starts, and then 64 changes to the lowest. Another learned potential relaxed the lowest again, with more starts. DFT relaxed 5 of the proposed structures.", "reaction": "2 HI(g) + SiH4(g) → SiHI2* + 2.5 H2(g)", "its_energy_eV": {"covered": {"rev-vdW-DF2": -2.52, "r²SCAN+rVV10": -2.65, "optB88-vdW": -2.58, "signs": "agree"}, "clean": {"rev-vdW-DF2": -3.5, "r²SCAN+rVV10": -3.64, "optB88-vdW": -3.44, "RPBE": -2.15}}, "rise_from_the_clean_face_eV": {"rev-vdW-DF2": 0.98, "r²SCAN+rVV10": 0.99, "optB88-vdW": 0.86, "signs": "agree"}, "in_rev-vdW-DF2": {"bonded": "Si to 1 Si", "bonded_on_the_clean_face": "I to 1 Ru (×2); Si to 1 Ru", "bonds_to_the_slab_Å": {"Si2–Si(l)": [2.35]}, "own_bonds_Å": {"I1–Si2": 2.48, "Si2–H3": 1.49, "Si2–I4": 2.48}, "bader_charge_e": -0.08, "bader_charges_e": {"I1": -0.45, "Si2": 1.46, "H3": -0.61, "I4": -0.48}, "work_function_eV": {"the_layer_alone": 4.78, "with_it": 4.81}, "wavenumbers_cm-1": "11 25 29 46 58 90 243 333 363 597 666 2140", "structure_Å": "I1 0.00 0.00 4.00; Si2 -1.84 1.67 4.05; H3 -1.29 2.93 4.65; I4 -3.72 0.98 5.50; Si(l) -2.55 1.84 1.82"}, "run_times": ["a search for a fragment's layers with the learned potential PET-MAD (84 atoms): 1,604 s on 16 vCPUs (AMD EPYC).", "anneals by molecular dynamics, and relaxations with a learned potential, and not DFT (74 atoms): 98 s on one shared H100.", "relaxations with a learned potential, and not DFT, 2 runs (74 to 78 atoms): 1 to 16 s each on one shared H100.", "rev-vdW-DF2 relaxation of a slab in our DFT code, 9 runs (74 to 78 atoms): 42 to 238 s each on 16 vCPUs (AMD EPYC, Intel Xeon).", "rev-vdW-DF2 single point on a slab in our DFT code, with a search for lower electronic states, 5 runs (74 to 78 atoms): 41 to 593 s each on 16 vCPUs (AMD EPYC, Intel Xeon).", "a search for a fragment's poses with the learned potential PET-MAD (78 atoms): 544 s on 16 vCPUs (AMD EPYC).", "r²SCAN+rVV10 single point on a slab in our DFT code, with a search for lower electronic states, 2 runs (74 to 78 atoms): 75 to 179 s each on 16 vCPUs (AMD EPYC, Intel Xeon).", "optB88-vdW single point on a slab in our DFT code, with a search for lower electronic states, 2 runs (74 to 78 atoms): 42 to 46 s each on 16 vCPUs (AMD EPYC).", "RPBE single point on a slab in our DFT code, with a search for lower electronic states, 2 runs (74 to 78 atoms): 34 to 50 s each on 16 vCPUs (Intel Xeon).", "rev-vdW-DF2 force constants of an adsorbate by finite differences in our DFT code (78 atoms): 195 s on 16 vCPUs (AMD EPYC)."]}